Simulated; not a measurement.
{"formula": "CuV4O11", "space_group": "Cm", "property": "piezoelectric response", "method": {"name": "r²SCAN, from the Berry phases and stresses of strained cells, the Born charges and the vibrations at Γ, at 0 K", "program": "dft", "known_error": "In our tests of r²SCAN on three crystals like wurtzite, d₃₃ was 2 to 20% from the measured one, and a soft crystal's coefficients, or those whose electrons' and atoms' parts largely cancel, can be much further off; none of those tests was on a magnet."}, "notes": ["The remaining notes are on the crystal's structure and ground state.", "r²SCAN can choose the wrong magnetic order, or give one to a crystal that really has none."], "caution": "The crystal's structure or ground state is in some doubt; see the notes after the results.", "structure": {"cell": {"a": 15.098, "b": 3.519, "c": 7.192, "beta": 105.97}, "sites": [["Cu", "2a", 0, 0, 0], ["V", "2a", 0.1112, 0, 0.667], ["V", "2a", 0.3372, 0, 0.6906], ["V", "2a", 0.6725, 0, 0.3565], ["V", "2a", 0.8771, 0, 0.3373], ["O", "2a", 0.0049, 0, 0.5219], ["O", "2a", 0.0957, 0, 0.8857], ["O", "2a", 0.1893, 0, 0.4347], ["O", "2a", 0.2622, 0, 0.8146], ["O", "2a", 0.3767, 0, 0.4111], ["O", "2a", 0.4421, 0, 0.8529], ["O", "2a", 0.5734, 0, 0.1948], ["O", "2a", 0.6391, 0, 0.6125], ["O", "2a", 0.7538, 0, 0.2234], ["O", "2a", 0.828, 0, 0.601], ["O", "2a", 0.9155, 0, 0.147]], "relaxed_in": "r²SCAN", "starting_structure": "a calculated one from the Materials Project"}, "values": {"largest_longitudinal_e_C_per_m2": null, "largest_longitudinal_d_pC_per_N": null, "largest_shear_d_pC_per_N": null, "size_of_hydrostatic_d_pC_per_N": null, "largest_longitudinal_g_mV_m_per_N": null, "largest_thickness_coupling_k2_percent": null, "largest_shear_thickness_coupling_k2_percent": null, "largest_clamped_film_e31f_C_per_m2": null, "largest_harvesting_figure_GPa": null, "e_C_per_m2": null, "d_pC_per_N": null}, "ground_state": {"method": "r²SCAN", "program": "dft", "energy_above_hull_meV_per_atom": 33, "magnetic_order": "ferromagnetic", "kind_of_order_is_decided_in_this_method": false}, "notes_on_the_results": {"notes": ["No reliable coefficients were found. A vibration at Γ is imaginary, at 81i cm⁻¹, so in r²SCAN the crystal would distort, unless zero-point motion or heat holds it. The response to a strain is given only at a minimum. That vibration's kinetic energy is 83% V and 17% O. Moving the atoms along the vibration at 81i cm⁻¹ would lower the space group to P1.", "The remaining notes are on the crystal's structure and ground state.", "The magnetic order is undecided, since the lowest states are too close to rank with confidence.", "Without a U, the gap in r²SCAN of a compound with moments on an open d shell can be several times too narrow."]}, "run_times": {"this_property": ["r²SCAN finite-difference Γ-point phonons with their ground state (16 atoms, 135 k-points, spin-polarised): 39 min on 16 vCPUs (AMD EPYC).", "r²SCAN single point with Berry-phase polarisation, 65 runs (16 atoms, 726 k-points, spin-polarised): 2.9 to 9.8 min each on 16 vCPUs, summing to 5.4 h.", "HSE06 single point (16 atoms, 48 k-points, spin-polarised): 67 s on 16 vCPUs (AMD EPYC).", "HSE06 DFPT permittivity and Born charges with their ground state (16 atoms, 48 k-points, spin-polarised): 22 min on 32 vCPUs (AMD EPYC).", "Together these used 108 vCPU-hours."]}}